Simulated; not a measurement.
{"material": "amorphous Ti₅₄Nb₄₀Hf₆ oxide", "family": "amorphous high-κ oxides", "design": {"base": "Ti", "second": "Nb", "second_percent": 40, "third": "Hf", "third_percent": 6, "fourth": null, "fourth_percent": 0, "nitrogen": 0}, "nominal_atomic_percent": {"Hf": 1.88, "Nb": 12.5, "O": 68.75, "Ti": 16.88}, "method": "One cell of this glass, which learned potentials quenched from the melt and DFT then relaxed. One cell's values scatter about the glass's. Springs kept the hot anions from pairing. So fast a quench leaves more disorder than a real glass has, and the composition may really crystallise or unmix. VASP then calculated the cells in r²SCAN+rVV10 at one k-point, without spin. A learned potential proposes how the ions follow a strain or a field, and directions in which it slides are pinned. That can leave one cell's modulus a fifth too high. The moduli are Voigt's averages, an upper bound. Neighbours are counted within 1.32 times the cation's usual distance to its three nearest anions, and their means are over the cations. The mean bond length averages each kind of bond's median. The formation energy is from the elements' crystals and molecules, with no correction. The electrons' responses are plain r²SCAN's. The spectrum is of independent electrons on a finer mesh, with the empty bands raised by HSE06's shift. Tauc's line is fitted where α is 30,000 to 200,000 per cm, and no gap is given where it ends well below the cells' lowest transitions. The index is at 633 nm, from ε∞ in a finite field, with that spectrum's dispersion.", "check_against_measurements": {"summary": "Against measurements on dense films and bulk glasses of oxides and oxynitrides, this method's mean error, and its root-mean-square error in a change, were: density 1% low and 5% (45 cases); Young's modulus 18% low and 21% (29 cases); index 1% high and 3% (34 cases); dielectric constant κ 3% low and 37% (76 cases); Tauc gap 13% low and 23% (31 cases, and 1 with no value). Over amorphous materials of all sorts, they were 1% high and 2% for 50 bond lengths, and 1% high and 13% for 53 coordination numbers. No formation energy or thermal conductivity was compared.", "properties": {"density": {"bar": "met", "least_change_taken_as_resolved": "12%"}, "Young's modulus": {"bar": "missed, with an error in a change of 21% (23% among films), against a bar of 11% and 64% for predicting no change", "least_change_taken_as_resolved": "26%"}, "refractive index": {"bar": "missed, with an error in a change of 4.1% among films, against a bar of 3.5% and 19% for predicting no change", "least_change_taken_as_resolved": "7%"}, "dielectric constant κ": {"bar": "missed, with an error in a change of 37% (45% among films), against a bar of 15% and 90% for predicting no change", "least_change_taken_as_resolved": "57%"}, "Tauc gap": {"bar": "missed, with an error in a change of 23%, against a bar of 9% and 39% for predicting no change", "least_change_taken_as_resolved": "26%"}, "mean bond length": {"bar": "missed, with an error in a change of 2.7% among films, against a bar of 2% and 22% for predicting no change", "least_change_taken_as_resolved": "4%"}, "mean coordination number": {"bar": "missed, with an error in a change of 13% (15% among films), against a bar of 10% and 69% for predicting no change", "least_change_taken_as_resolved": "17%"}}}, "atoms_in_the_cell": {"Hf": 2, "Nb": 12, "O": 68, "Ti": 17}, "density_g_per_cm3": 4.592, "mean_coordination": 5.71, "mean_bond_length_angstrom": 1.957, "formation_energy_ev_per_atom": -3.116, "failures": ["It gave no elastic constants. They came out unstable, which this method's noise can cause."], "structure_from_the_learned_potential": {"cubic_cell_side_angstrom": 10.679, "positions_angstrom": {"Hf": [[5.068, 0.963, 8.382], [5.425, 6.385, 4.261]], "Nb": [[8.37, 8.039, 5.415], [8.321, 0.945, 1.658], [2.5, 6.704, 6.255], [5.76, 2.632, 5.521], [7.646, 5.859, 8.227], [2.418, 3.625, 0.19], [4.676, 9.738, 0.338], [4.57, 1.936, 2.588], [6.835, 3.417, 0.157], [3.919, 5.638, 8.778], [0.28, 4.598, 8.014], [10.122, 4.395, 2.247]], "O": [[4.175, 2.601, 6.646], [3.952, 6.204, 2.76], [10.018, 8.803, 6.467], [3.393, 10.654, 4.886], [6.105, 4.579, 4.958], [2.075, 8.683, 6.502], [6.097, 2.263, 9.662], [3.791, 3.875, 9.585], [8.56, 2.654, 0.78], [6.408, 1.709, 7.031], [1.697, 1.957, 10.552], [7.699, 2.597, 4.975], [7.701, 4.467, 9.599], [1.294, 9.924, 3.435], [5.781, 4.933, 0.672], [3.856, 3.144, 1.422], [1.532, 3.163, 6.951], [6.51, 8.024, 4.931], [9.647, 5.855, 8.68], [3.525, 8.671, 1.551], [5.706, 0.973, 4.509], [1.304, 9.735, 0.61], [7.521, 9.985, 5.671], [0.731, 7.441, 9.899], [9.291, 0.999, 6.762], [7.874, 4.721, 6.838], [8.499, 6.308, 4.781], [7.486, 10.4, 0.601], [7.956, 7.301, 9.775], [3.514, 6.446, 10.622], [10.03, 3.051, 7.855], [10.072, 0.272, 1.86], [3.008, 0.677, 8.142], [7.905, 7.424, 7.137], [0.306, 2.687, 2.263], [5.698, 6.031, 8.455], [9.473, 8.388, 0.873], [1.371, 4.63, 9.523], [2.869, 7.066, 8.183], [1.674, 7.479, 4.487], [6.428, 6.711, 2.543], [4.092, 0.769, 10.348], [2.731, 1.05, 2.597], [5.902, 9.974, 9.274], [3.184, 9.195, 9.842], [0.797, 5.818, 6.667], [0.966, 0.183, 6.204], [4.55, 8.804, 3.927], [4.264, 6.975, 5.765], [2.573, 5.136, 4.717], [5.832, 8.173, 0.318], [10.059, 1.184, 4.44], [4.206, 2.961, 4.152], [6.338, 2.2, 1.882], [0.21, 5.516, 3.453], [9.8, 8.633, 4.011], [0.618, 10.608, 8.867], [8.487, 4.233, 3.057], [8.661, 9.776, 8.8], [7.851, 0.353, 3.314], [3.337, 4.934, 7.08], [4.858, 10.656, 2.097], [9.971, 3.732, 5.375], [1.732, 4.776, 1.592], [9.755, 5.444, 0.738], [1.587, 2.368, 4.687], [4.829, 10.068, 6.847], [1.297, 7.497, 1.877]], "Ti": [[9.731, 6.919, 10.39], [0.068, 2.22, 6.132], [10.011, 10.257, 7.643], [2.758, 10.364, 6.547], [1.982, 6.053, 3.059], [5.219, 6.561, 1.292], [7.449, 9.106, 9.917], [5.533, 9.823, 5.198], [0.94, 1.355, 3.296], [0.119, 9.143, 1.848], [8.313, 0.868, 5.044], [3.313, 9.84, 3.1], [2.821, 3.525, 5.677], [2.203, 7.85, 0.161], [8.373, 4.437, 4.975], [0.65, 8.981, 4.996], [2.091, 0.251, 9.829]]}}, "structure_relaxed_by_dft": {"cubic_cell_side_angstrom": 10.685, "positions_angstrom": {"Hf": [[5.039, 1.022, 8.374], [5.436, 6.388, 4.251]], "Nb": [[8.38, 8.041, 5.4], [8.339, 0.944, 1.64], [2.493, 6.701, 6.244], [5.765, 2.629, 5.54], [7.658, 5.872, 8.243], [2.415, 3.631, 0.197], [4.676, 9.765, 0.333], [4.575, 1.937, 2.584], [6.834, 3.427, 0.161], [3.928, 5.64, 8.761], [0.266, 4.589, 8.025], [10.116, 4.389, 2.246]], "O": [[4.169, 2.539, 6.658], [3.955, 6.206, 2.767], [10.026, 8.804, 6.452], [3.368, 10.633, 4.891], [6.127, 4.584, 4.957], [2.065, 8.681, 6.515], [6.067, 2.273, 9.685], [3.788, 3.885, 9.597], [8.571, 2.665, 0.793], [6.437, 1.724, 7.051], [1.683, 1.962, 10.571], [7.7, 2.592, 4.997], [7.702, 4.463, 9.6], [1.297, 9.93, 3.433], [5.782, 4.946, 0.684], [3.848, 3.146, 1.425], [1.533, 3.179, 6.95], [6.513, 8.016, 4.951], [9.659, 5.862, 8.698], [3.543, 8.679, 1.543], [5.7, 0.967, 4.528], [1.312, 9.743, 0.622], [7.521, 9.986, 5.659], [0.735, 7.46, 9.907], [9.293, 0.987, 6.762], [7.91, 4.732, 6.846], [8.501, 6.304, 4.777], [7.508, 10.384, 0.587], [7.966, 7.313, 9.784], [3.514, 6.457, 10.622], [10.05, 3.015, 7.871], [10.082, 0.261, 1.871], [2.986, 0.667, 8.167], [7.935, 7.422, 7.126], [0.324, 2.69, 2.264], [5.714, 6.043, 8.451], [9.499, 8.366, 0.912], [1.37, 4.634, 9.519], [2.871, 7.06, 8.177], [1.673, 7.485, 4.495], [6.421, 6.764, 2.537], [4.069, 0.783, 10.377], [2.746, 1.041, 2.608], [5.884, 10.029, 9.275], [3.189, 9.206, 9.835], [0.809, 5.812, 6.685], [0.964, 0.172, 6.212], [4.577, 8.81, 3.92], [4.251, 6.978, 5.739], [2.55, 5.121, 4.709], [5.824, 8.185, 0.279], [10.076, 1.172, 4.44], [4.225, 2.972, 4.159], [6.336, 2.195, 1.872], [0.197, 5.524, 3.447], [9.822, 8.655, 3.997], [0.594, 10.624, 8.884], [8.485, 4.226, 3.063], [8.653, 9.755, 8.772], [7.858, 0.403, 3.309], [3.382, 4.921, 7.062], [4.87, 10.657, 2.107], [9.983, 3.713, 5.371], [1.733, 4.793, 1.586], [9.76, 5.437, 0.734], [1.606, 2.354, 4.689], [4.823, 10.093, 6.853], [1.323, 7.502, 1.891]], "Ti": [[9.742, 6.927, 10.405], [0.077, 2.22, 6.141], [10.013, 10.257, 7.649], [2.767, 10.36, 6.573], [1.97, 6.07, 3.047], [5.209, 6.583, 1.284], [7.412, 9.116, 9.892], [5.542, 9.818, 5.207], [0.931, 1.346, 3.298], [0.122, 9.136, 1.878], [8.319, 0.866, 5.052], [3.318, 9.846, 3.111], [2.82, 3.521, 5.664], [2.221, 7.86, 0.148], [8.37, 4.433, 4.988], [0.66, 9.01, 5.014], [2.058, 0.247, 9.869]]}}, "run_times": ["melt and quench on the learned potential PET-MAD-S 1.6, 6 runs (96 to 103 atoms): 3,403 to 3,960 s each on 4 vCPUs (Intel Xeon).", "r²SCAN+rVV10 relaxation in VASP, 6 runs (96 to 103 atoms): 485 to 1,442 s each on 16 vCPUs (AMD EPYC).", "r²SCAN response to a field in VASP, 4 runs (96 to 103 atoms): 1,261 to 1,873 s each on 16 vCPUs (AMD EPYC, Intel Xeon).", "r²SCAN+rVV10 force constants in VASP, 4 runs (96 to 103 atoms): 577 to 1,948 s each on 16 vCPUs (AMD EPYC, Intel Xeon).", "r²SCAN+rVV10 elastic constants in VASP, with no result, 2 runs: 1,103 to 1,475 s each on 16 vCPUs (AMD EPYC).", "HSE06 levels in VASP, 4 runs (96 to 103 atoms): 173 to 330 s each on 16 vCPUs (AMD EPYC, Intel Xeon).", "r²SCAN optical spectrum in VASP, 4 runs (96 to 103 atoms): 682 to 1,470 s each on 16 vCPUs (AMD EPYC, Intel Xeon).", "r²SCAN+rVV10 elastic constants in VASP, 4 runs (96 to 103 atoms): 1,198 to 2,213 s each on 16 vCPUs (AMD EPYC, Intel Xeon)."]}